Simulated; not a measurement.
{"formula": "TiCrAs2", "space_group": "P-3m1", "property": "surface energy and work function", "of": {"face": "(1 0 -1 0)", "termination": "As, with Ti at 1.00 Å beneath it as cut"}, "method": {"name": "r²SCAN on a slab", "program": "dft", "known_error": "In our r²SCAN tests on four faces of Fe and Ni, work functions were 0.25 to 1.0 eV too low, and Fe's mean surface energy matched measurement; other magnets' are untested."}, "notes": ["The slab was started in the crystal's magnetic order, and no other was tried at the face.", "The surface stress is rough: in our test on one face of a metal, it went from 0.8 to 1.9 N/m with the mesh and the thickness.", "The moments are sizes, for each element's outermost atoms, however deep those lie. Each is within a sphere whose radius is about 0.4 of its atom's shortest bond, so a change in that bond at the face changes the value by that alone.", "The cut breaks 9.1 Cr–As (2.57 Å) and 9.1 Ti–As (2.59 Å) bonds per nm², for the two new faces together.", "The slab is bare and stoichiometric. A learned potential (PET-OMat) chose its cut and starting positions, from which r²SCAN relaxed it. A reconstruction may have been missed, and no other thickness was tried.", "The remaining notes are on the crystal's structure and ground state.", "A non-collinear magnetic order, of which none was calculated, may be lower.", "r²SCAN can give a metal moments that are too large, or that the real one lacks, and can choose the wrong order."], "caution": "The crystal's structure or ground state is in some doubt; see the notes after the results.", "values": {"surface_energy_J_per_m2": 1.19, "work_function_eV": 5.04, "tensile_surface_stress_averaged_over_directions_N_per_m": 0.5, "outer_atoms_move_out_from_slab_middle_A": {"As": 0.01}, "moment_within_spheres_of_topmost_atoms_μB": {"Cr": 3.18}, "their_moment_within_spheres_in_the_crystal_μB": {"Cr": 2.89}}, "structure": {"cell": {"a": 3.619, "c": 6.014}, "sites": [["Ti", "1a", 0, 0, 0], ["Cr", "1b", 0, 0, 0.5], ["As", "2d", "1/3", "2/3", 0.2593]], "relaxed_in": "r²SCAN", "starting_structure": "a calculated one from the Materials Project", "slab": {"atoms": 32, "thickness_A": 12.5, "surface_cell": {"a": 3.64, "b": 12.03, "gamma": 90.0}}}, "ground_state": {"method": "r²SCAN", "program": "dft", "energy_above_hull_meV_per_atom": 0, "magnetic_order": "antiferromagnetic"}, "notes_on_the_results": {"notes": ["Another cut of this face gives 1.23 J/m².", "The remaining notes are on the crystal's structure and ground state.", "In its magnetic order, a distortion strains the crystal by up to 0.7% and shifts atoms by up to 0.10 Å, which is averaged out in the structure that is given."]}, "run_times": {"this_property": ["The learned potential PET-OMat, first guess at the structure, which DFT may not use (16 atoms): 10 s on 4 vCPUs (AMD EPYC).", "The learned potential PET-OMat, screening and relaxations of candidate slabs, 3 runs (at most 96 atoms): from 75 s (1 face) to 2.1 min (9 faces) on 16 vCPUs (AMD EPYC), summing to 4.7 min.", "r²SCAN relaxation in a fixed cell, 3 runs (32 atoms, 30 k-points, spin-polarised, cell with vacuum): from 83 s to 93 s (both of those: 6 steps) on 16 vCPUs (Intel Xeon), summing to 4.4 min.", "r²SCAN single point, 2 runs (32 atoms, 75 k-points, spin-polarised, cell with vacuum): 2.1 to 2.4 min each on 4 vCPUs (Intel Xeon 6975P-C).", "r²SCAN single point, 6 runs (spin-polarised): from 47 s (16 atoms, 825 k-points) to 6.3 min (64 atoms, 35 k-points, cell with vacuum) on 16 vCPUs, summing to 14 min.", "r²SCAN relaxation in a fixed cell, 2 runs (spin-polarised, cell with vacuum): 5 s (32 atoms, 30 k-points, 6 steps) and 8 s (64 atoms, 20 k-points, 5 steps) on one H100 GPU.", "Together these used 6.5 vCPU-hours and 13 s of an H100.", "These runs were for 5 cuts of its faces together."]}}